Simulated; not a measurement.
{"formula": "C17H17ClN2O2", "space_group": "Pc", "property": "orbital make-up of the electronic states", "method": {"name": "r²SCAN+rVV10, with Löwdin's projections of the states", "program": "our DFT code", "known_error": "In our tests on 61 crystals, our DFT code and VASP agreed within 0.05 eV on a centre and 1 point on a share nine times in ten, but another choice of orbitals often changes a share by 10 to 60% of itself, and typically moves a centre by 0.1 eV, or by 0.3 for an early metal's d and 0.7 for a metal's p."}, "notes": ["Our DFT code projects the states on free atoms' orbitals, made orthogonal by Löwdin's method, and our own script averages over energy, so counts and shares are approximate.", "A shell's centre is the mean energy of the middle 80% of its filled states, over all its element's atoms, and its marks are the means around their 10% and 90% points. Its count includes its share of the bonds, so a formally empty shell has one too.", "What a shell has below the lowest energy that is counted, as in the 2s bands of N, O and F, is left out, so its count can be short.", "Energies are from the valence-band top, and states are counted down to −12 eV. A shell may have gaps between its marks, so its centre is a mean and needn't be a level. Weight in a distant band can pull a mark far out, and the centre too.", "The shares of the highest filled and the lowest empty state are means over any states that are degenerate with them. Those within 0.3 eV can differ, since a flatter band nearby can outweigh that state.", "The rest of the states lies in shells that aren't named, such as most elements' outer s, or in no orbital, as between the atoms.", "The remaining notes are on the crystal's structure and ground state.", "In a crystal of molecules, the gap in r²SCAN+rVV10 was typically 35 to 45% narrower than by G₀W₀ in our tests."], "values": {"filled_shells": {"C 2p": {"electrons_per_atom": 2.8, "centre_eV": -5.17, "lower_mark_eV": -9.4, "upper_mark_eV": -1.5}, "H 1s": {"electrons_per_atom": 0.7, "centre_eV": -5.73, "lower_mark_eV": -10.0, "upper_mark_eV": -3.1}, "O 2p": {"electrons_per_atom": 4.4, "centre_eV": -4.89, "lower_mark_eV": -9.3, "upper_mark_eV": -0.8}, "N 2p": {"electrons_per_atom": 3.3, "centre_eV": -4.12, "lower_mark_eV": -8.8, "upper_mark_eV": -0.9}, "Cl 3p": {"electrons_per_atom": 5.1, "centre_eV": -3.71, "lower_mark_eV": -7.0, "upper_mark_eV": -2.2}}, "shares_within_0.3_eV_of_the_valence_band_top_percent": {"C 2p": 53, "O 2p": 24, "N 2p": 18, "H 1s": 3, "Cl 3p": 1, "the rest": 2}, "shares_within_0.3_eV_of_the_conduction_band_bottom_percent": {"C 2p": 73, "N 2p": 19, "O 2p": 4, "the rest": 3}, "shares_of_the_highest_filled_state_percent": {"C 2p": 48, "O 2p": 27, "N 2p": 18, "H 1s": 3, "Cl 3p": 1, "the rest": 2}, "shares_of_the_lowest_empty_state_percent": {"C 2p": 74, "N 2p": 19, "O 2p": 4, "the rest": 3}}, "structure": {"cell": {"a": 17.599, "b": 6.815, "c": 6.089, "beta": 96.69}, "sites": [["C", "2a", 0, 0.1574, 0], ["C", "2a", 0.0144, 0.3175, 0.1717], ["C", "2a", 0.2355, 0.2864, 0.0492], ["C", "2a", 0.2456, 0.2169, 0.8391], ["C", "2a", 0.2988, 0.3214, 0.2017], ["C", "2a", 0.3177, 0.1836, 0.7797], ["C", "2a", 0.3725, 0.288, 0.1466], ["C", "2a", 0.3824, 0.2206, 0.9314], ["C", "2a", 0.4575, 0.2006, 0.8626], ["C", "2a", 0.5904, 0.2364, 0.9286], ["C", "2a", 0.6036, 0.317, 0.7252], ["C", "2a", 0.6527, 0.1679, 0.072], ["C", "2a", 0.6772, 0.3246, 0.6651], ["C", "2a", 0.7254, 0.1716, 1.0089], ["C", "2a", 0.7396, 0.25, 0.8041], ["C", "2a", 0.8179, 0.2531, 0.7422], ["C", "2a", 0.8355, 0.3071, 0.5161], ["H", "2a", 0.0315, 0.4543, 0.0979], ["H", "2a", 0.0507, 0.1298, 0.9171], ["H", "2a", 0.06, 0.2726, 0.299], ["H", "2a", 0.1785, 0.3139, 0.0925], ["H", "2a", 0.2918, 0.3771, 0.3647], ["H", "2a", 0.3252, 0.1315, 0.6154], ["H", "2a", 0.4613, 0.1632, 0.6894], ["H", "2a", 0.4796, 0.2913, 0.2204], ["H", "2a", 0.5563, 0.3793, 0.617], ["H", "2a", 0.6426, 0.1076, 0.2308], ["H", "2a", 0.6855, 0.3919, 0.5085], ["H", "2a", 0.773, 0.1134, 0.1177], ["H", "2a", 0.785, 0.3482, 0.4061], ["H", "2a", 0.863, 0.1825, 0.4441], ["H", "2a", 0.8762, 0.4285, 0.5258], ["H", "2a", 0.9632, 0.3455, 0.2518], ["H", "2a", 0.9821, 0.0208, 0.0724], ["O", "2a", 0.4327, 0.3209, 0.2975], ["O", "2a", 0.9429, 0.213, 0.8228], ["N", "2a", 0.5179, 0.2307, 1.0004], ["N", "2a", 0.8713, 0.205, 0.8966], ["Cl", "2a", 0.1661, 0.1795, 0.6458]], "relaxed_in": "r²SCAN+rVV10", "starting_structure": "a measured one from the Crystallography Open Database"}, "ground_state": {"method": "r²SCAN+rVV10", "program": "our DFT code", "energy_above_hull_meV_per_atom": 260, "magnetic_order": "none"}, "notes_on_the_results": {"notes": ["The remaining notes are on the crystal's structure and ground state.", "Its volume ends 8% smaller than in the measured structure from which it began. The calculation leaves out thermal and zero-point expansion."]}, "run_times": {"this_property": ["Our DFT code, r²SCAN+rVV10 single point with density of states (78 atoms, 48 k-points, 288-point k-mesh for the density of states): 4.5 min on 16 vCPUs (AMD EPYC)."]}}